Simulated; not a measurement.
{"formula": "Li2In2SiS6", "space_group": "Cc", "property": "relaxed structure and ground state", "method": {"name": "r²SCAN", "program": "VASP 6.6.1", "in_general": "The crystal is relaxed with density functional theory in VASP, a plane-wave PAW code, using r²SCAN, a meta-GGA functional, with spin. DFT starts from a learned potential's guess (PET-MAD or PET-OMat) where that lies near the starting structure, and from the starting structure too where the guess goes far. A few collinear magnetic orders are tried wherever a moment survives, and the relaxation keeps the starting symmetry unless such an order lowers it. All this is at 0 K, for perfectly ordered crystals, without zero-point energy, spin–orbit coupling, a Hubbard U or long-range dispersion forces. VASP gives the energies, forces and stresses, and our own optimiser moves the atoms and the cell, with the stress corrected for the finite cutoff."}, "values": {"volume_Å3_per_atom": 22.35, "density_g_per_cm3": 3.13, "formation_energy_eV_per_atom": -1.044, "cohesive_energy_eV_per_atom": 3.79, "band_gap_eV": 2.65, "least_direct_gap_eV": 2.65, "magnetic_order": "none"}, "structure": {"cell": {"a": 12.174, "b": 7.076, "c": 12.151, "beta": 110.07}, "sites": [["Li", "4a", 0, 0.1009, 0], ["Li", "4a", 0.2092, 0.2945, 0.6603], ["In", "4a", 0.0225, 0.4024, 0.3098], ["In", "4a", 0.3446, 0.0695, 0.005], ["Si", "4a", 0.2747, 0.2318, 0.2488], ["S", "4a", 0.0166, 0.2549, 0.4921], ["S", "4a", 0.2013, 0.2559, 0.0643], ["S", "4a", 0.2074, 0.0148, 0.8001], ["S", "4a", 0.2266, 0.476, 0.3231], ["S", "4a", 0.3961, 0.2292, 0.6193], ["S", "4a", 0.4591, 0.2428, 0.3048]], "relaxed_in": "r²SCAN", "starting_structure": "a measured one from the Crystallography Open Database", "before_relaxation": {"space_group": "Cc", "cell": {"a": 12.074, "b": 7.022, "c": 12.08, "beta": 110.06}, "sites": [["Li", "4a", 0, 0.0979, 0], ["Li", "4a", 0.2106, 0.3069, 0.6538], ["In", "4a", 0.0235, 0.402, 0.3089], ["In", "4a", 0.3443, 0.0703, 0.0039], ["Si", "4a", 0.2761, 0.2326, 0.2491], ["S", "4a", 0.0171, 0.2553, 0.4912], ["S", "4a", 0.2023, 0.2611, 0.0637], ["S", "4a", 0.2066, 0.0141, 0.7994], ["S", "4a", 0.2287, 0.4776, 0.3252], ["S", "4a", 0.397, 0.2287, 0.6183], ["S", "4a", 0.4616, 0.2431, 0.3035]]}}, "measured": ["Measured at an unlisted temperature: a = 12.074 Å, b = 7.022 Å, c = 12.080 Å and β = 110.06° (Yin et al., Inorganic Chemistry, 2012; COD 4329223). The relaxed volume is 2.2% larger. In the measured cell, the relaxed fractional coordinates put every atom within 0.12 Å of its measured place."], "notes_on_the_results": {"notes": ["Relaxed Li₂In₂SiS₆: space group Cc, 22 atoms in the primitive cell, 22.35 Å³ per atom, 3.13 g/cm³", "Neighbours: Li1 and Li2 have 4 S at 2.51 to 2.61 Å [LiS₄, with angles of 88 to 124°]. In1 and In2 have 4 S at 2.47 to 2.52 Å [InS₄ tetrahedron, angles 94 to 119°]. Si has 4 S (2 at 2.11 and 2 at 2.12 Å) [SiS₄ tetrahedron, angles 105 to 114°]. S1 and S5 have 2 In at 2.47 to 2.49 Å and 2 Li at 2.53 to 2.54 Å. S2, S3, S4 and S6 have 1 Si at 2.11 to 2.12 Å, 1 In at 2.48 to 2.52 Å and 1 Li at 2.51 to 2.61 Å. The shortest Li–Si distance is 3.53 Å, In–Si 3.54 Å, In–In 3.73 Å, Li–In 3.83 Å and Li–Li 3.83 Å.", "DFT ends in this structure both from the starting structure and from a learned potential's guess.", "Formation energy: −1.044 eV per atom, from bcc Li (space group Im-3m), tetragonal In (space group I4/mmm), Si (space group Fd-3m) and orthorhombic S₈ (space group Fddd).", "Magnetism: no moments survive from a start with parallel spins.", "Band gap (r²SCAN): 2.65 eV, direct, at Γ."]}, "run_times": {"this_calculation": ["The learned potential PET-MAD, first guess at the structure, which DFT may not use (22 atoms): 13 s on 4 vCPUs (AMD EPYC).", "VASP, r²SCAN single point, 2 runs (22 atoms): 4.0 min (15 k-points, spin-polarised, light settings) and 8.5 min (50 k-points) on 16 vCPUs (Intel Xeon).", "VASP, r²SCAN single point (22 atoms, 15 k-points, spin-polarised, light settings): 8.5 min on 4 vCPUs (Intel Xeon).", "The learned potential PET-OMat, finite-difference Hessian to precondition DFT's relaxation, 2 runs (22 atoms): 12 to 14 s each on 4 vCPUs (AMD EPYC).", "VASP, r²SCAN relaxation, 2 runs (22 atoms): 9.0 min (9 k-points, 5 steps) and 12 min (15 k-points, 3 steps) on 16 vCPUs (Intel Xeon).", "VASP, r²SCAN single point with band energies (22 atoms, 24 k-points, bands at 59 k-points): 24 min on 16 vCPUs (Intel Xeon).", "Together these used 16 vCPU-hours."]}}